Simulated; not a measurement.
{"property": "binding energies and charge levels of a defect pair", "host": "β-Ga₂O₃", "formula": "Ga2O3", "space_group": "C2/m", "defect": "Ti on a site of Ga next to a vacancy of Ga", "symbol": "Ti_Ga–v_Ga", "method": "The defects' values and the gaps are calculated by DFT, and not measured. The main ones are the hybrid HSE06's, with PBE0's and r²SCAN's beside them where those were obtained. The program is the DFT code, a plane-wave PAW code, at 420 eV, with one mean-value k-point in each supercell. In every functional the cell is held at r²SCAN's lattice, and the host's sites and the distances between them are r²SCAN's. At each charge r²SCAN relaxed many starts in the small cell (sites, bonds made or broken, spins and random moves), and the best of those in the main cell. HSE06 then relaxed the best few at the charges that might be stable, with further starts where a carrier might settle on one atom. PBE0, whose gap is wider, relaxed HSE06's lowest states again. Charged cells have Kumagai and Oba's correction (Phys. Rev. B 89, 195205), by our own code, with the static permittivity. Band edges are the perfect crystal's in the same functional, a hybrid's from a coarse mesh plus r²SCAN's change to a fine one, and they aren't shifted to the measured gap. As a check of the size, r²SCAN's lowest structures were relaxed again in the large cell. There is no spin–orbit coupling, dispersion term or vibrational energy. Each run's spin is collinear and fixed. Open shells with no net spin were tried only on dangling bonds in a covalent crystal, or where some moments had turned over by themselves. Holes on separate anions were mostly tried only with parallel spins, so their net spin is undecided.", "known_error": "Against 60 measured levels of pairs, most of them in Si and none a deep one in an oxide, this method's HSE06 missed by 0.09 eV on average and by at most 0.42, so close levels or spins may be in the wrong order, and 14 of the 60 came out metastable or at or beyond a band's edge. Against 18 measured binding energies HSE06 missed by 0.21 eV on average and by at most 0.74, nearly always binding too strongly. Other functionals' values weren't checked against measurements. Levels in wide-gap oxides and nitrides are probably less sure, since they move with the share of exact exchange. The large cell moved about 95% of r²SCAN's levels and bindings by 0.09 eV or less, though it tends to move a layered host's further. Searching 61 defects again, with three times the random moves, found a lower state in HSE06 for 5 of them, by 0.2 to 0.5 eV, and at 7 of 183 stable charges.", "definitions": "The two parts are nearest neighbours of their kinds of site, and an interstitial lies beside its partner or on an atom beside it. A binding energy is the separate parts' energy less the pair's, so it's positive where they attract. At a fixed charge the parts share it in the cheapest way that their counted states allow, which may leave a hole (h⁺) or an electron (e⁻) to the crystal. At a given Fermi level each has its own stable charge, and electrons come and go at that level. A neutral defect is the lowest of its neutral state and its charged ones with their carriers given to the crystal, at the band's edge or self-trapped. Each charge has the lowest sites, shape and spin that were found for it, so a level may join states on unlike sites. Levels are thermodynamic. Stable charges, structures and unlabelled values are HSE06's. A level at or just beyond an edge is of a localised state, and may lie inside the real gap, above all where HSE06's is too narrow. Another functional's values are for the same charges, from its own valence band, and may lie outside its own gap. They're left out where no such state was obtained in it, or its lowest isn't counted. A state isn't counted if a carrier has over 30% of its weight spread on the far half of the atoms, so shallow, hydrogen-like levels are missing, and such a donor or acceptor shows as charged across the gap. Nor is one in which the host breaks down at an extreme charge, by joining its anions with more holes than the parts bring or by further atoms leaving their sites, though most that have a milder charge's shape do count, as do most pairs with v_O at +2. Such states weren't searched in full. A state's energy is its cell's less the perfect cell's, with its electrons exchanged at the valence band's top and no reservoir for its atoms. Its nearest atoms are in Å from its middle. An atom's moment is the spin in its share of the cell, which can be a neighbour's dangling bond's. A small v is a vacancy.", "notes_with_values_in_HSE06_unless_they_name_another_method": ["Some of these results are doubtful; see the notes after them."], "band_gap_eV": {"HSE06": 4.18, "PBE0": 4.9, "r2SCAN": 3.03}, "binding_energies": {"at_fixed_charge": [{"reaction": "Ti_Ga(+1) + v_Ga(0) → Ti_Ga–v_Ga(+1)", "binding_eV": {"HSE06": 0.11, "PBE0": 0.12, "r2SCAN": 0.3, "r2SCAN_in_the_large_cell": 0.31}}, {"reaction": "Ti_Ga(+1) + v_Ga(-1) → Ti_Ga–v_Ga(0)", "binding_eV": {"HSE06": 0.85, "PBE0": 0.85, "r2SCAN": 0.83, "r2SCAN_in_the_large_cell": 0.83}}, {"reaction": "Ti_Ga(+1) + v_Ga(-3) → Ti_Ga–v_Ga(-2)", "binding_eV": {"HSE06": 1.66, "PBE0": 1.66, "r2SCAN": 1.64, "r2SCAN_in_the_large_cell": 1.66}}], "by_fermi_level_in_HSE06": [{"fermi_level": "the host's own trapped hole's", "reaction": "Ti_Ga(+1) + v_Ga(+2) + 2 e⁻ → Ti_Ga–v_Ga(+1)", "doubt": "Undecided, since in HSE06 it would move by -0.7 eV with the rearranged states that aren't counted.", "binding_eV": {"HSE06": -1.46}}, {"fermi_level": "mid-gap", "reaction": "Ti_Ga(+1) + v_Ga(-2) + e⁻ → Ti_Ga–v_Ga(-2)", "binding_eV": {"HSE06": 1.62}}, {"fermi_level": "the conduction band's bottom", "reaction": "Ti_Ga(0) + v_Ga(-3) → Ti_Ga–v_Ga(-2) + e⁻", "binding_eV": {"HSE06": 1.0}}], "between_neutral_defects_in_HSE06": {"binding_eV": {"HSE06": 2.99}, "with_their_carriers_in_the_crystal": []}}, "stable_charges_in_HSE06": [1, 0, -2], "charge_transition_levels": [{"transition": "(+1/0)", "above_valence_band_eV": {"HSE06": 0.64, "PBE0": 1.02, "r2SCAN": -0.08, "r2SCAN_in_the_large_cell": -0.07}, "below_conduction_band_in_HSE06_eV": 3.54}, {"transition": "(0/-2)", "above_valence_band_eV": {"HSE06": 1.69, "PBE0": 2.09, "r2SCAN": 0.87, "r2SCAN_in_the_large_cell": 0.87}, "below_conduction_band_in_HSE06_eV": 2.49}], "levels_of_metastable_charges_between": [{"transition": "(0/-1)", "above_valence_band_eV": {"HSE06": 1.82, "r2SCAN": 0.99}, "below_conduction_band_in_HSE06_eV": 2.36}, {"transition": "(-1/-2)", "above_valence_band_eV": {"HSE06": 1.57, "r2SCAN": 0.75}, "below_conduction_band_in_HSE06_eV": 2.62}], "parts_alone": {"Ti_Ga": {"stable_charges_in_HSE06": [1, 0], "charge_transition_levels": [{"transition": "(+1/0)", "above_valence_band_eV": {"HSE06": 3.52, "PBE0": 3.9, "r2SCAN": 2.99, "r2SCAN_in_the_large_cell": 2.99}, "below_conduction_band_in_HSE06_eV": 0.66}]}, "v_Ga": {"stable_charges_in_HSE06": [2, 1, -1, -2, -3], "charge_transition_levels": [{"transition": "(+2/+1)", "above_valence_band_eV": {"HSE06": 0.36, "PBE0": 0.74}, "below_conduction_band_in_HSE06_eV": 3.83}, {"transition": "(+1/-1)", "above_valence_band_eV": {"HSE06": 1.54, "PBE0": 1.92, "r2SCAN": 0.55, "r2SCAN_in_the_large_cell": 0.54}, "below_conduction_band_in_HSE06_eV": 2.64}, {"transition": "(-1/-2)", "above_valence_band_eV": {"HSE06": 2.06, "PBE0": 2.47, "r2SCAN": 1.3, "r2SCAN_in_the_large_cell": 1.28}, "below_conduction_band_in_HSE06_eV": 2.12}, {"transition": "(-2/-3)", "above_valence_band_eV": {"HSE06": 2.13, "PBE0": 2.52, "r2SCAN": 1.25, "r2SCAN_in_the_large_cell": 1.3}, "below_conduction_band_in_HSE06_eV": 2.05}], "levels_of_metastable_charges_between": [{"transition": "(+1/0)", "above_valence_band_eV": {"HSE06": 1.69, "PBE0": 2.08, "r2SCAN": 0.66, "r2SCAN_in_the_large_cell": 0.64}, "below_conduction_band_in_HSE06_eV": 2.49}, {"transition": "(0/-1)", "above_valence_band_eV": {"HSE06": 1.39, "PBE0": 1.76, "r2SCAN": 0.44, "r2SCAN_in_the_large_cell": 0.44}, "below_conduction_band_in_HSE06_eV": 2.8}]}}, "states": [{"method": "HSE06", "charge": 1, "stable_for_fermi_levels_eV": [0.0, 0.64], "net_spin_μB": 1, "structure": "One Ti lies between the sites, with 6 O at 1.86 to 2.05 Å. A 4-fold site of Ga is empty, 1.81 Å from the Ti. A 4-fold site of Ga is empty, 1.82 Å from the Ti. The two empty sites are 3.61 Å apart. Its largest moments, in μB, are 0.94 on O, 0.94 on O, -0.51 on O and -0.50 on O. With opposed moments it may be a broken-symmetry stand-in, in which case the true spin state and the gaps to other spins may differ.", "energy_eV": {"HSE06": 5071.01}, "of_which_Kumagai_Oba_correction_eV": 0.009, "nearest_atoms": ["Ti 0.00 -0.13 0.00", "O -0.32 -1.39 1.32", "O 0.33 -1.39 -1.32", "O 1.17 0.06 3.47", "O -1.17 0.07 -3.47", "O 0.27 1.57 -1.11", "O -0.27 1.57 1.11", "O -1.94 0.05 -0.22", "O 1.94 0.04 0.22"], "next_state_found": {"method": "HSE06", "higher_by_eV": {"HSE06": 0.0}, "net_spin_μB": 3, "structure": "One Ti lies between the sites, with 6 O at 1.86 to 2.05 Å. A 4-fold site of Ga is empty, 1.81 Å from the Ti. A 4-fold site of Ga is empty, 1.81 Å from the Ti. The two empty sites are 3.61 Å apart. Its largest moments, in μB, are 0.94 on O, 0.94 on O, 0.51 on O and 0.50 on O."}}, {"method": "HSE06", "charge": 0, "stable_for_fermi_levels_eV": [0.64, 1.69], "net_spin_μB": 2, "structure": "One Ti lies between the sites, with 6 O at 1.95 to 1.97 Å. A 4-fold site of Ga is empty, 1.80 Å from the Ti. A 4-fold site of Ga is empty, 1.81 Å from the Ti. The two empty sites are 3.61 Å apart. Its largest moments, in μB, are 0.94 on O and 0.93 on O.", "energy_eV": {"HSE06": 5071.651}, "of_which_Kumagai_Oba_correction_eV": 0, "nearest_atoms": ["Ti 0.00 0.00 0.00", "O -0.33 1.42 1.30", "O 0.33 1.43 -1.29", "O -0.33 -1.43 1.30", "O 0.33 -1.43 -1.29", "O 1.95 0.00 0.23", "O -1.96 0.00 -0.23", "O -1.22 0.01 -3.50", "O 1.23 -0.01 3.51"], "next_state_found": {"method": "HSE06", "higher_by_eV": {"HSE06": 0.26}, "net_spin_μB": 2, "structure": "One Ga lies between the sites, with 6 O at 1.93 to 2.06 Å. One Ti lies on a 6-fold site of Ga, with 6 O at 1.85 to 2.15 Å. A 4-fold site of Ga is empty, 1.84 Å from the Ga and 3.32 Å from the Ti. A 4-fold site of Ga is empty, 1.77 Å from the Ga and 3.52 Å from the Ti. The two empty sites are 3.61 Å apart. Those two atoms are 2.97 Å apart. Its largest moments, in μB, are 0.94 on O and 0.93 on O."}}, {"method": "HSE06", "charge": -1, "stable_for_fermi_levels_eV": null, "net_spin_μB": 1, "structure": "One Ga lies between the sites, with 6 O at 1.91 to 2.05 Å. One Ti lies between the sites, with 6 O at 1.84 to 2.17 Å. A 4-fold site of Ga is empty, 4.55 Å from the Ga and 1.54 Å from the Ti. A 4-fold site of Ga is empty, 1.88 Å from the Ga and 2.09 Å from the Ti. A 4-fold site of Ga is empty, 1.73 Å from the Ga and 4.72 Å from the Ti. Those two atoms are 3.24 Å apart. Its largest moments, in μB, are 0.93 on O.", "energy_eV": {"HSE06": 5073.474}, "of_which_Kumagai_Oba_correction_eV": 0.253}, {"method": "HSE06", "charge": -2, "stable_for_fermi_levels_eV": [1.69, 4.18], "net_spin_μB": 0, "structure": "One Ti lies between the sites, with 6 O at 1.90 to 1.98 Å. A 4-fold site of Ga is empty, 1.82 Å from the Ti. A 4-fold site of Ga is empty, 1.81 Å from the Ti. The two empty sites are 3.62 Å apart.", "energy_eV": {"HSE06": 5075.041}, "of_which_Kumagai_Oba_correction_eV": 0.792, "nearest_atoms": ["Ti 0.00 0.00 0.00", "O 0.30 1.44 -1.33", "O -0.30 -1.44 1.33", "O 0.29 -1.45 -1.32", "O -0.29 1.44 1.33", "O -1.78 0.00 -0.68", "O 1.78 0.00 0.68", "O 2.82 0.00 -2.58", "O -2.82 0.00 2.58"], "next_state_found": {"method": "HSE06", "higher_by_eV": {"HSE06": 0.43}, "net_spin_μB": 0, "structure": "One Ga lies between the sites, with 6 O at 1.93 to 2.02 Å. One Ti lies on a 6-fold site of Ga, with 6 O at 1.80 to 2.17 Å. A 4-fold site of Ga is empty, 1.82 Å from the Ga and 3.11 Å from the Ti. A 4-fold site of Ga is empty, 1.81 Å from the Ga and 6.52 Å from the Ti. The two empty sites are 3.62 Å apart. Those two atoms are 4.78 Å apart."}}], "search": {"charges_tried": [-4, -3, -2, -1, 0, 1, 2], "r2SCAN_relaxations_in_the_small_cell": 631, "r2SCAN_relaxations_in_the_main_cell": 39, "HSE06_relaxations": 33}, "host_crystal": {"lattice": "relaxed in r²SCAN", "primitive_cell_Å": ["0.0000 3.0389 0.0000", "-1.3883 0.0000 5.6397", "6.1273 -1.5195 0.0024"], "atoms_Å": ["Ga 0.7000 0.0000 1.6630", "Ga 4.0390 1.5195 3.9792", "Ga 3.9246 0.0000 1.0480", "Ga 0.8144 1.5195 4.5941", "O 1.1667 0.0000 3.4363", "O 3.5723 1.5195 2.2059", "O 2.0360 0.0000 0.3591", "O 2.7030 1.5195 5.2830", "O 5.0319 0.0000 4.2674", "O -0.2929 1.5195 1.3748"], "static_permittivity_in_r2SCAN_xx_yy_zz": [10.2, 10.4, 12.2], "supercells": {"small": {"atoms": 80, "nearest_image_Å": 9.5}, "main": {"atoms": 170, "nearest_image_Å": 12.6, "matrix": [[-2, -2, -1], [-4, 1, 0], [1, -1, -2]], "k_point": [0.23, -0.188, -0.083]}, "large": {"atoms": 340, "nearest_image_Å": 16.3}}}, "notes_on_the_results": {"notes_with_values_in_HSE06_unless_they_name_another_method": ["Ti_Ga–v_Ga(+1) has another spin within 0.1 eV, so its spin is undecided.", "v_Ga(+2) is metastable: in r²SCAN the same atoms are 1.02 eV lower as another defect, which isn't counted and wasn't itself searched. There: One O lies 0.50 Å from a 4-fold site of Ga, with 2 O at 1.31 to 1.42 Å. A 3-fold site of O is empty, 1.91 Å from the O. Of the host's other atoms, these have drawn together: Ga–O from 3.29 to 2.23 Å. Its largest moments, in μB, are 0.39 on O, 0.32 on O, 0.11 on O and 0.10 on O.", "v_Ga(+2) has another spin within 0.1 eV, so its spin is undecided.", "v_Ga(+2) has more bonds between the host's anions than at -3, so its further holes may be held by the rearranged host as much as by the defect.", "v_Ga(+1) is metastable: in r²SCAN the same atoms are 0.23 eV lower as another defect, which isn't counted and wasn't itself searched. There: One O lies 0.60 Å from a 4-fold site of Ga, with 1 O at 1.26 Å. A 3-fold site of O is empty, 1.71 Å from the O. Its largest moments, in μB, are 1.00 on O, 0.52 on O and 0.28 on O.", "v_Ga(+1) has more bonds between the host's anions than at -3, so its further holes may be held by the rearranged host as much as by the defect.", "v_Ga(-2) has more of the host's atoms off their sites than at -3, so its further carriers may be held by the rearranged host as much as by the defect.", "In r²SCAN, at some Fermi levels, the atoms of v_Ga are lower as another defect of charge +2, which isn't counted. There: One O lies 0.50 Å from a 4-fold site of Ga, with 2 O at 1.31 to 1.42 Å. A 3-fold site of O is empty, 1.91 Å from the O. Of the host's other atoms, these have drawn together: Ga–O from 3.29 to 2.23 Å. Its largest moments, in μB, are 0.39 on O, 0.32 on O, 0.11 on O and 0.10 on O.", "v_Ga(+2) has a state in which atoms of the host have joined or left their sites to take the further holes, which isn't counted. It would lie under the less positive charges for a Fermi level below 1.06 eV. The state that is given lies 0.71 eV above it.", "In HSE06 the host traps a hole by itself, 0.24 eV from the band's edge, so a further one that a defect holds no more than 0.05 eV deeper isn't counted."]}, "run_times": ["search of many r²SCAN relaxations, four at a time, in the small cell, 12 runs (79 to 80 atoms): 990 to 3,541 s each on 16 vCPUs (AMD EPYC).", "r²SCAN relaxation, in the main cell, 40 runs: 52 to 796 s each on 8 vCPUs (AMD EPYC).", "HSE06 band edges, in the primitive cell (10 atoms): 16 s on 32 vCPUs (AMD EPYC).", "r²SCAN band edges, in the primitive cell, 2 runs (10 atoms): 4 to 44 s each on 32 vCPUs (AMD EPYC).", "HSE06 relaxation, in the main cell, 34 runs: 7 to 25 s each on one H100.", "r²SCAN relaxation, in the large cell: 58 s on 32 vCPUs (AMD EPYC).", "r²SCAN relaxation, in the large cell, 3 runs: 6 to 13 s each on one H100.", "PBE0 relaxation, in the main cell, 5 runs: 6 to 12 s each on one H100.", "PBE0 band edges, in the primitive cell (10 atoms): 13 s on 32 vCPUs (AMD EPYC)."]}